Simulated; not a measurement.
{"formula": "BaSi2O5", "space_group": "Pnma", "property": "point defect", "of": {"defect": "P on Si's site"}, "method": {"name": "HSE06 supercell at one k-point, with the atoms held where r²SCAN left them after a search in PBEsol, and corrected for its size", "program": "VASP 6.6.1, with our DFT code for the band gap and the permittivities, and pydefect 0.10.1 for the correction", "known_error": "Twenty donors' levels were 0.13 eV from measured ones on average, but the eight deeper than 0.1 eV were 0.3 off and the worst 1.2."}, "notes": ["Charges from +1 to −1 were calculated, in a supercell of 128 atoms whose images lie 12.0 Å apart. There, at one mean-value k-point, away from Γ, VASP relaxed ten defect structures with PBEsol, and then, with r²SCAN, the best at each charge that the defect held. A relaxation stops, often at its first step in the second functional, once it is predicted to gain under 4 meV more in the first or 8 meV in the second, and that gain is counted. One that runs out of steps may have up to 50 meV left. The size correction (after Kumagai and Oba) uses a static permittivity of 6.4 to 8.4 by axis.", "Only the nearest neighbours are listed, so longer bonds may be left out.", "The remaining notes are on the crystal's structure and ground state.", "The gap in r²SCAN is typically 20 to 30% too narrow, by our tests."], "caution": "Some of these results are doubtful; see the notes after them.", "structure": {"cell": {"a": 13.56, "b": 7.699, "c": 4.632}, "sites": [["Ba", "4c", 0.0437, 0.25, 0.2155], ["Si", "8d", 0.1834, 0.5481, 0.6378], ["O", "4c", 0.3383, 0.25, 0.0446], ["O", "8d", 0.0865, 0.0374, 0.7618], ["O", "8d", 0.219, 0.0541, 0.3458]], "relaxed_in": "r²SCAN", "starting_structure": "a measured one from the Crystallography Open Database"}, "values": {"host_band_gap_eV": 6.6, "stable_charges": null, "transition_levels": [{"charges": "+1/-1", "above_valence_band_eV": null, "below_conduction_band_eV": null}]}, "ground_state": {"method": "r²SCAN", "program": "our DFT code", "energy_above_hull_meV_per_atom": 0, "magnetic_order": "none"}, "notes_on_the_results": {"notes": ["VASP then ran HSE06 on three of the defect's structures and on the perfect cell, with the atoms held. Those are the states that were stable in r²SCAN or might become so, and the hybrid hasn't tested any other charge. The valence-band top is the perfect cell's highest level, moved by r²SCAN's step from its k-point to the true top, and the gap of 6.6 eV is HSE06's by our DFT code.", "As the Fermi level rises through the gap, the defect's charge seems to go from +1 to −1. (+1/−1) isn't settled: at a charge of 0, the study in r²SCAN, with self-interaction taken out, traps its electron, and the hybrid binds it less than that study does, and by under 0.6 eV if at all, on a structure from that study. Whatever that state's energy, the charges +1 and −1 cross 5.19 eV above the valence-band top and 1.41 eV below the conduction-band bottom, so the donor level is at least that deep. The charge of −1 may not be stable at all, since the state at a charge of 0 may lie lower.", "Counting from the valence-band top, the study from r²SCAN's energies, in the same gap, has (+1/0) at 4.97 eV; (0/−1) unsettled at 5.29 eV. That study's energy at a charge of 0 isn't plain r²SCAN's, whose self-interaction tends to spread a carrier. The trapped electron's energy is taken from its orbital, as calculated in the same structure without that carrier. Not all of that study's levels are settled.", "At a charge of +1, it has 4 O at 1.49 to 1.55 Å, where Si had 4 O at 1.58 to 1.64 Å. At a charge of −1, it has 3 O at 1.54 to 1.67 Å, where Si had 4 O at 1.58 to 1.64 Å (of which 1 O is now 3.24 Å away), and lies 1.3 Å off the site.", "With self-interaction taken out, the study in r²SCAN traps an electron 1.63 eV from the conduction-band bottom, at a charge of 0. Methods can differ by half an eV or more on such a carrier, even on one structure.", "These further numbers aren't settled. A state at a charge of 0 isn't counted, since a carrier is bound less than in r²SCAN with its self-interaction taken out. If it is counted, then by HSE06's own states, at +1, 0 and −1, the metastable (+1/0) lies 0.51 eV below the conduction-band bottom.", "HSE06 often makes so wide a gap too narrow, by a few tenths of an eV or, in the widest, by over 2 eV, so levels may lie further from one edge or both than is given, and one just inside the true gap may be missed."]}, "run_times": {"this_property": ["Our DFT code, r²SCAN single point (32 atoms, 24 k-points): 16 s on 4 vCPUs (AMD EPYC).", "Our DFT code, HSE06 single point with band energies (32 atoms, 18 k-points, bands at 1 k-point): 2.4 min on 16 vCPUs (AMD EPYC).", "Our DFT code, r²SCAN single point with band energies (32 atoms, 48 k-points, bands at 4 k-points): 11 s on 16 vCPUs (AMD EPYC).", "Our DFT code, r²SCAN DFPT Γ-point phonons, permittivity and Born charges with their ground state (32 atoms, 24 k-points, further k-points of its own for the field's response): 73 s on 16 vCPUs (AMD EPYC).", "pydefect, finite-size charge corrections, 17 runs: 2 to 6 s each on 4 vCPUs, summing to 55 s.", "Its runs, timed or not, include those on the perfect crystal, and the semilocal search for the defect's structures."]}}